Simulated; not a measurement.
{"material": "amorphous SiO₂/largely crystalline HfO₂ with an oxide layer of 50% Li and 50% Ti", "family": "dipole layers between amorphous silica and largely crystalline hafnia", "design": {"dopant": "Li", "codopant": "Ti", "share": 50}, "added_cations_1e14_per_cm2": {"Li": 3.63, "Ti": 3.63}, "method": "Learned potentials made this structure. NEP89 quenched the two films, and PET-MAD relaxed them, and then, with every mass set to 25 u, melted the middle of the stack at 5000 K, held it at 3200 K for 4.5 ps, cooled it to 1400 K in 9 ps and then to 100 K, and relaxed it. r²SCAN at 500 eV (PAW, Γ point, dipole correction) then relaxed it for up to 12 steps, towards 0.12 eV/Å. Atoms tagged 0 stayed where the potentials put them, and those tagged 2 moved as one body. The undoped stacks' and crystalline oxides' values were calculated beforehand in the DFT code, with the same PAW files. A threshold shift is the vacuum step of a blank, which is the same stack with a layer of HfO₂, less this stack's.", "check_against_measurements": "This method missed its check: for six elements, differences between mean shifts were 0.32 V off, where 0.25 was allowed and predicting no change gives 0.44. That supports a large change's direction, and not its size. The other quantities are unchecked. No measured shift was compared for Li. Measured with Ti alone, in other stacks: about +0.25 V for 1 nm of its oxide (Maeng et al., Applied Physics Letters 96, 082905, 2010).", "limits": "There is no silicon channel, gate metal or fixed charge, and the layer was put at the interface by hand. The potentials have no explicit long-range electrostatics. PET-MAD's energies favour large dipoles more than r²SCAN's do, so it probably exaggerates differences between layers. The slab's free faces can set its gap. The melt's height is fixed by an assumed volume for each oxide, which the added thickness mostly repeats.", "note": "This is one small glass. Its step scatters from glass to glass by 0.6 to 1.2 V, depending on the layer, so only the mean of many is a prediction. A state's shares are as the DFT code divides it among the atoms, and another division would give other shares.", "zero_of_the_shifts": "The blank only adds HfO₂ to HfO₂, which should shift nothing, yet its vacuum step lies 0.26 ± 0.05 V from that of the stack with no layer, for an unknown cause. So the zero of these shifts is unsure by about that much, and those from the blank were mostly more negative than the measured ones.", "threshold_shift_of_all_cells_V": {"mean": -0.652, "standard_error": 0.075, "cells": 128, "mean_from_the_stack_with_no_layer": -0.387}, "r2SCAN": {"vacuum_step_hafnia_less_silica_eV": 0.113, "slab_gap_eV": 3.376, "highest_filled_state_shares": {"Si": 0.0, "O": 0.95, "Hf": 0.04, "Ti": 0.0, "Li": 0.0}, "lowest_empty_state_shares": {"Si": 0.0, "O": 0.22, "Hf": 0.04, "Ti": 0.74, "Li": 0.0}, "threshold_shift_V": -1.506, "largest_force_left_eV_per_angstrom": 0.101, "dopants": {"Li": {"effective_coordination_number": 3.31, "oxygen_bond_angstrom": 1.959, "share_of_its_oxygens_on_Si": 0.0, "share_of_its_oxygens_on_Hf": 0.92}, "Ti": {"effective_coordination_number": 4.29, "oxygen_bond_angstrom": 1.865, "share_of_its_oxygens_on_Si": 0.0, "share_of_its_oxygens_on_Hf": 0.93}}, "Si_O_Si_bridges": 48, "oxygens_on_one_Si": 0, "O_O_bonds": 0}, "structure_from_the_learned_potentials": {"cell_angstrom": [10.5, 10.5, 28.0], "elements": "Si O O O O O O O O O Si Si O Si O O O O O Si O O Si Si Si O O Si O O O O O Si Si Si Si O O O Si O Si O O Si O Si O O O O O O O Si Si O O Si O Si Si O O Si O O O O O Si Hf Hf O Hf Hf O O O Hf O Hf O O O O O O O O O O O Hf Hf O O O O O O O O O O O Hf O O O Hf O Hf Hf O Hf O O Hf O Hf Hf O O Hf O O Hf O O Hf Hf O Hf O O O Hf O Hf O O Hf O Ti Li Li Ti O O O O O Li O Li O Ti O O Ti", "tags": "010010000000111110100001100110100011110101010110101010110010011000011110111212122212222222211122112221121221121212111212122211122111212111121221111111111111111111", "positions_angstrom": [[1.001, 0.464, 6.154], [0.772, 9.344, 9.94], [0.733, 9.462, 5.527], [10.414, 1.648, 5.812], [2.748, 9.025, 11.788], [9.079, 9.995, 8.491], [3.467, 5.588, 7.366], [7.79, 6.24, 5.166], [2.524, 7.428, 5.541], [0.857, 7.606, 7.479], [3.625, 1.691, 6.618], [9.263, 5.832, 5.749], [9.18, 1.862, 12.21], [4.211, 9.594, 11.505], [4.085, 10.446, 15.332], [7.72, 4.107, 12.118], [7.291, 6.637, 11.539], [1.061, 4.887, 7.716], [9.216, 9.441, 13.576], [0.24, 6.236, 8.109], [2.949, 3.075, 7.104], [9.174, 3.035, 7.846], [0.988, 7.881, 5.876], [8.193, 5.339, 11.185], [2.383, 3.824, 11.144], [4.939, 6.402, 5.218], [7.831, 2.153, 5.788], [0.129, 1.548, 11.453], [0.342, 6.432, 9.689], [4.55, 7.909, 7.298], [4.935, 1.869, 10.016], [6.599, 3.22, 7.846], [0.977, 0.293, 7.76], [2.572, 4.368, 7.978], [7.759, 2.55, 11.698], [0.044, 10.441, 9.001], [0.556, 6.278, 11.284], [7.443, 9.019, 10.347], [10.41, 6.859, 5.156], [4.443, 9.802, 9.916], [3.802, 6.824, 6.333], [7.77, 2.363, 10.088], [9.294, 2.764, 6.222], [8.083, 4.831, 9.623], [5.089, 1.95, 5.95], [6.443, 7.85, 10.892], [2.722, 3.988, 9.558], [7.906, 3.385, 8.823], [1.193, 2.763, 11.524], [3.947, 0.714, 7.851], [3.815, 1.758, 18.934], [9.305, 6.053, 7.373], [10.362, 1.275, 9.9], [6.349, 5.993, 7.328], [1.83, 5.295, 11.619], [4.8, 1.981, 11.623], [7.565, 9.588, 8.822], [6.233, 4.165, 5.391], [0.636, 7.744, 11.976], [6.339, 5.727, 5.721], [6.504, 0.295, 8.596], [4.976, 0.56, 9.055], [1.169, 9.208, 11.506], [2.498, 0.951, 5.706], [7.126, 8.416, 7.803], [6.422, 2.822, 6.259], [9.533, 4.225, 5.496], [9.683, 5.583, 11.748], [5.662, 7.196, 9.624], [3.754, 3.227, 11.882], [4.274, 0.56, 12.216], [5.906, 7.376, 8.033], [1.984, 2.855, 18.725], [0.363, 0.175, 17.171], [5.23, 9.188, 17.221], [8.932, 7.046, 22.415], [5.701, 3.376, 15.623], [1.929, 8.3, 20.831], [3.77, 6.95, 18.881], [1.932, 0.325, 21.026], [3.681, 9.712, 21.314], [5.431, 8.3, 20.833], [3.732, 0.241, 17.479], [0.185, 5.896, 22.839], [3.681, 3.089, 22.786], [8.932, 5.573, 21.029], [0.182, 8.336, 22.788], [5.43, 3.049, 20.829], [7.178, 3.088, 22.785], [7.181, 8.338, 22.79], [3.683, 0.649, 22.839], [5.361, 1.63, 16.82], [3.498, 4.3, 19.123], [5.373, 4.15, 17.334], [3.682, 4.461, 21.314], [0.182, 9.71, 21.317], [5.285, 6.606, 16.932], [10.287, 7.052, 18.613], [0.182, 3.087, 22.784], [7.181, 0.648, 22.844], [1.932, 3.05, 20.83], [7.084, 9.332, 19.24], [0.203, 4.406, 19.27], [3.682, 5.898, 22.842], [2.056, 9.386, 17.071], [8.931, 8.3, 20.833], [5.434, 0.324, 21.025], [3.532, 5.458, 17.408], [7.26, 4.399, 19.256], [5.43, 5.575, 21.026], [4.191, 7.78, 14.805], [7.181, 9.711, 21.319], [0.016, 2.125, 18.091], [1.933, 7.045, 22.413], [5.563, 2.835, 18.805], [7.61, 2.524, 15.9], [5.693, 7.867, 18.68], [8.931, 0.324, 21.03], [7.099, 1.672, 18.679], [5.432, 1.796, 22.413], [4.264, 4.846, 15.218], [8.931, 1.796, 22.414], [5.431, 7.046, 22.415], [7.18, 5.899, 22.839], [6.675, 7.735, 14.719], [8.521, 8.582, 15.022], [3.536, 9.522, 19.166], [0.182, 0.648, 22.84], [1.933, 1.797, 22.413], [1.927, 3.98, 16.98], [0.308, 9.6, 19.13], [2.002, 8.074, 18.664], [7.18, 4.461, 21.314], [9.312, 4.618, 16.871], [0.183, 4.461, 21.314], [7.639, 7.046, 18.329], [10.022, 3.906, 14.524], [9.327, 6.651, 14.981], [8.944, 8.683, 18.598], [1.934, 5.575, 21.023], [9.004, 5.394, 18.741], [3.678, 8.339, 22.785], [8.931, 3.05, 20.831], [0.222, 3.111, 16.248], [9.83, 8.775, 16.611], [8.737, 4.999, 15.107], [8.914, 1.816, 19.279], [9.855, 0.592, 13.863], [5.382, 6.424, 15.143], [0.717, 0.176, 12.154], [6.848, 4.928, 14.885], [5.379, 8.528, 11.939], [8.822, 0.184, 17.69], [0.011, 1.255, 15.506], [2.6, 8.153, 15.702], [2.065, 6.784, 16.988], [0.159, 6.939, 16.589], [2.098, 1.387, 17.205], [5.352, 9.256, 15.369], [6.304, 2.078, 12.299], [7.102, 10.136, 15.589], [7.336, 1.045, 16.908]]}, "structure_after_r2SCAN": {"cell_angstrom": [10.5, 10.5, 28.0], "elements": "Si O O O O O O O O O Si Si O Si O O O O O Si O O Si Si Si O O Si O O O O O Si Si Si Si O O O Si O Si O O Si O Si O O O O O O O Si Si O O Si O Si Si O O Si O O O O O Si Hf Hf O Hf Hf O O O Hf O Hf O O O O O O O O O O O Hf Hf O O O O O O O O O O O Hf O O O Hf O Hf Hf O Hf O O Hf O Hf Hf O O Hf O O Hf O O Hf Hf O Hf O O O Hf O Hf O O Hf O Ti Li Li Ti O O O O O Li O Li O Ti O O Ti", "tags": "010010000000111110100001100110100011110101010110101010110010011000011110111212122212222222211122112221121221121212111212122211122111212111121221111111111111111111", "positions_angstrom": [[1.001, 0.464, 6.154], [0.779, 9.297, 9.916], [0.733, 9.462, 5.527], [10.414, 1.648, 5.812], [2.729, 9.0, 11.745], [9.079, 9.995, 8.491], [3.467, 5.588, 7.366], [7.79, 6.24, 5.166], [2.524, 7.428, 5.541], [0.857, 7.606, 7.479], [3.625, 1.691, 6.618], [9.263, 5.832, 5.749], [9.114, 1.756, 12.183], [4.196, 9.57, 11.497], [3.539, 9.717, 15.334], [7.678, 4.06, 12.112], [7.281, 6.61, 11.531], [1.061, 4.887, 7.716], [8.661, 8.887, 13.552], [0.24, 6.236, 8.109], [2.949, 3.075, 7.104], [9.174, 3.035, 7.846], [0.988, 7.881, 5.876], [8.166, 5.302, 11.198], [2.35, 3.755, 11.147], [4.939, 6.402, 5.218], [7.831, 2.153, 5.788], [0.091, 1.46, 11.504], [0.333, 6.412, 9.687], [4.55, 7.909, 7.298], [4.901, 1.858, 10.001], [6.599, 3.22, 7.846], [0.977, 0.293, 7.76], [2.572, 4.368, 7.978], [7.733, 2.503, 11.683], [0.05, 10.418, 9.009], [0.533, 6.212, 11.28], [7.432, 9.013, 10.341], [10.41, 6.859, 5.156], [4.447, 9.788, 9.912], [3.802, 6.824, 6.333], [7.767, 2.351, 10.068], [9.294, 2.764, 6.222], [8.067, 4.822, 9.623], [5.089, 1.95, 5.95], [6.445, 7.838, 10.904], [2.699, 3.958, 9.556], [7.906, 3.385, 8.823], [1.194, 2.656, 11.547], [3.947, 0.714, 7.851], [3.242, 1.019, 18.974], [9.305, 6.053, 7.373], [10.378, 1.229, 9.928], [6.349, 5.993, 7.328], [1.792, 5.219, 11.625], [4.774, 1.952, 11.607], [7.565, 9.588, 8.822], [6.233, 4.165, 5.391], [0.628, 7.676, 11.968], [6.339, 5.727, 5.721], [6.504, 0.295, 8.596], [4.974, 0.547, 9.055], [1.146, 9.135, 11.49], [2.498, 0.951, 5.706], [7.126, 8.416, 7.803], [6.422, 2.822, 6.259], [9.533, 4.225, 5.496], [9.669, 5.506, 11.726], [5.666, 7.19, 9.62], [3.733, 3.194, 11.872], [4.235, 0.538, 12.208], [5.906, 7.376, 8.033], [1.408, 2.138, 18.767], [-0.21, -0.542, 17.184], [4.634, 8.456, 17.266], [8.37, 6.298, 22.455], [5.173, 2.658, 15.721], [1.366, 7.552, 20.87], [3.218, 6.215, 18.906], [1.369, -0.422, 21.065], [3.118, 8.964, 21.354], [4.868, 7.552, 20.872], [3.155, -0.481, 17.519], [-0.378, 5.148, 22.878], [3.118, 2.341, 22.825], [8.369, 4.826, 21.069], [-0.381, 7.588, 22.827], [4.867, 2.302, 20.869], [6.615, 2.34, 22.824], [6.618, 7.59, 22.83], [3.12, -0.099, 22.879], [4.779, 0.916, 16.854], [2.926, 3.563, 19.146], [4.846, 3.453, 17.41], [3.119, 3.713, 21.354], [-0.381, 8.963, 21.357], [4.763, 5.891, 16.956], [9.718, 6.338, 18.626], [-0.381, 2.34, 22.823], [6.618, -0.099, 22.883], [1.369, 2.303, 20.869], [6.513, 8.603, 19.261], [-0.358, 3.674, 19.302], [3.119, 5.15, 22.881], [1.491, 8.66, 17.087], [8.368, 7.552, 20.872], [4.871, -0.423, 21.065], [2.968, 4.733, 17.437], [6.715, 3.651, 19.292], [4.868, 4.827, 21.066], [3.641, 7.037, 14.84], [6.618, 8.963, 21.359], [-0.576, 1.432, 18.092], [1.37, 6.298, 22.452], [4.98, 2.098, 18.857], [7.059, 1.777, 16.013], [5.133, 7.131, 18.723], [8.368, -0.424, 21.07], [6.493, 0.904, 18.755], [4.869, 1.048, 22.452], [3.736, 4.111, 15.268], [8.368, 1.048, 22.454], [4.868, 6.298, 22.455], [6.617, 5.151, 22.879], [6.14, 7.015, 14.713], [7.974, 7.942, 14.974], [2.959, 8.79, 19.202], [-0.381, -0.099, 22.879], [1.37, 1.05, 22.452], [1.371, 3.252, 17.0], [-0.251, 8.867, 19.153], [1.442, 7.354, 18.697], [6.617, 3.714, 21.354], [8.755, 3.967, 16.888], [-0.38, 3.714, 21.353], [7.076, 6.315, 18.377], [9.434, 3.223, 14.552], [8.797, 6.004, 14.928], [8.378, 7.959, 18.633], [1.371, 4.828, 21.062], [8.442, 4.669, 18.786], [3.115, 7.591, 22.824], [8.368, 2.302, 20.87], [-0.359, 2.415, 16.291], [9.238, 8.088, 16.602], [8.195, 4.364, 15.129], [8.334, 1.087, 19.315], [9.365, 0.027, 13.836], [4.852, 5.694, 15.178], [0.58, 0.033, 12.183], [6.315, 4.191, 14.916], [5.354, 8.502, 11.934], [8.267, -0.525, 17.76], [-0.541, 0.567, 15.526], [2.004, 7.403, 15.722], [1.502, 6.052, 17.031], [-0.43, 6.245, 16.631], [1.516, 0.656, 17.268], [4.785, 8.51, 15.417], [6.283, 2.007, 12.252], [6.543, 9.385, 15.666], [6.763, 0.29, 16.993]]}, "run_times": ["melt and quench of 2 cells with the learned potential PET-MAD, 64 runs (162 atoms): 2,114 to 5,623 s each on 4 vCPUs (AMD EPYC, Intel Xeon).", "r²SCAN relaxation, 128 runs (162 atoms): 72 to 1,006 s each on 16 vCPUs (AMD EPYC, Intel Xeon).", "HSE06 single point, 4 runs (162 atoms): 407 to 1,090 s each on 16 vCPUs (AMD EPYC, Intel Xeon)."]}